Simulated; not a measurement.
{"formula": "ScHf2Zn6", "space_group": "P6/mmm", "property": "optical response and colour of a metal", "method": {"name": "r²SCAN", "program": "dft", "known_error": "In our tests on 21 metals, its reflectance near 633 nm missed the measured one by 4 percentage points in the median, but by 19 to 28 in copper, TiN and AuAl₂, and in an earlier test by 38 in VN."}, "notes": ["The spectrum is that of independent particles, without local fields or spin–orbit coupling. The free electrons' damping isn't calculated, but taken as 0.1 eV. The transitions between bands are smeared by 0.1 eV, and their lifetimes, which would smooth peaks and dips, are left out.", "A reflectance is a flat surface's at normal incidence, and the colour is that of its mirror reflection in daylight. They and ε are means over polarisations. The film is free-standing and has that mean ε, and the sunlight is AM1.5G. The sphere is far smaller than the wavelength, and a value for a range is a mean over photon energy.", "The lowest plasmon is taken as the first energy at which ε₁ rises through zero with an ε₂ under 2, or under 5 if that zero is sharp. The strongest peak of energy loss can lie far higher. Over 8 eV ε₁ often grazes zero, so the plasmon can be many eV wide, and another zero could have counted. Its energy hasn't been tested against measurement."], "values": {"unscreened_plasma_energy_of_free_electrons_eV": 4.37, "least_unscreened_plasma_energy_over_polarisations_eV": 3.9, "polarisation_of_plasmon_and_onset": "along c", "lowest_plasmon_eV": 15.32, "interband_onset_eV": null, "reflectance_percent": {"450 nm": 40, "550 nm": 46, "633 nm": 51, "650 nm": 52}, "permittivity_at_633_nm": {"ε1": -3.1, "ε2": 14}, "interband_ε2": {"0.5 eV": 52, "0.75 eV": 20, "1 eV": 20, "1.25 eV": 24, "1.5 eV": 22, "2 eV": 13, "3 eV": 9.9, "5 eV": 11}, "plasmonic_quality_−ε1/ε2_at_633_nm": 0.23, "colour_CIELAB": {"L*": 74, "a*": 2, "b*": 7, "C*": 7}, "sunlight_absorbed_by_an_opaque_piece_percent": 45, "daylight_through_a_10_nm_film_percent": 37, "width_of_hyperbolic_range_eV": 0.0, "absorption_of_a_small_sphere_in_water_um2_per_um3": {"400 to 700 nm": 20, "700 to 1350 nm": 6.7}, "mean_interband_ε2_from_800_to_2500_nm": 24}, "structure": {"cell": {"a": 7.416, "c": 3.146}, "sites": [["Sc", "1a", 0, 0, 0], ["Hf", "2c", "1/3", "2/3", 0], ["Zn", "6k", 0.3343, 0, 0.5]], "relaxed_in": "r²SCAN", "starting_structure": "a calculated one from the Alexandria database"}, "ground_state": {"method": "r²SCAN", "program": "dft", "energy_above_hull_meV_per_atom": 7, "magnetic_order": "none"}, "notes_on_the_results": {"notes": ["The free electrons' plasma energy is 4.37 eV (3.9 across c and 5.2 along c). The plasmon is given for light polarised along c, where the crystal conducts best. That polarisation's ε₁ first rises through zero at 3.00 eV, but with an ε₂ of 8.4 that is too damped to count as a plasmon. The lowest zero that is sharp, or has little loss, is the plasmon at 15.32 eV.", "Up to 8 eV, the mean ε₂ of the transitions between bands has local peaks of 24 at 1.3 eV and 14 at 4.4 eV. For light polarised along c, the ε₂ of the transitions between bands is already over 1 at 0.3 eV, the lowest energy that is looked at, so no onset is given. A clear window, in which it stays under 1 just above the plasmon, is looked for only where the plasmon lies under 5 eV.", "At 633 nm, by axis, ε is 0.02 + 12i across c and −9.2 + 17i along c. Depending on the polarisation, it reflects 45% across c and 64% along c, a contrast of 19 points.", "The absorption of a small sphere of it in water has no strong, clear peak between 0.5 and 5 eV, but rises to 47 μm² per μm³ by 5 eV. The sphere's plasmon needs ε₁ near −3.5 and a small ε₂.", "From 1.96 eV to 2.99 eV, ε₁ is negative for one polarisation and positive for another, and that is the widest of several such stretches. But to count as hyperbolic it has to be larger in size than ε₂ in both, and no such range is 0.05 eV wide. Within that stretch it comes nearest at 2.52 eV, where ε is 3.9 + 11i across c and −3.5 + 9.0i along c."]}, "run_times": {"this_property": ["r²SCAN single point with independent-particle optics (9 atoms, 504 k-points, 131 bands, k·p interpolation between the k-points): 86 s on 4 vCPUs (AMD EPYC)."]}}